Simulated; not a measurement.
{"formula": "Cs3Cr2Cl9", "space_group": "P6_3/mmc", "property": "altermagnetism and spin splitting", "method": {"name": "r²SCAN+U+rVV10 (U = 1 eV on Cr)", "program": "dft", "known_error": "Its classing of a given order agreed with a second analysis for all 137 antiferromagnets in our tests, so it is as sure as the calculated order and structure."}, "notes": ["These values belong to the calculated collinear order, which may well not be the real one, and another order would have others.", "The remaining notes are on the crystal's structure and ground state.", "In our tests on five chlorides and bromides, the gap in r²SCAN with a U was up to 1.5 eV too narrow.", "r²SCAN+U+rVV10 can choose the wrong magnetic order, or give one to a crystal that really has none."], "structure": {"cell": {"a": 7.155, "c": 17.73}, "sites": [["Cs", "2b", 0, 0, 0.25], ["Cs", "4f", "1/3", "2/3", 0.0771], ["Cr", "4f", "1/3", "2/3", 0.661], ["Cl", "6h", 0.5159, 0.0318, 0.25], ["Cl", "12k", 0.1776, 0.3552, 0.5914]], "relaxed_in": "r²SCAN+U+rVV10 (U = 1 eV on Cr)", "starting_structure": "a measured one from the Crystallography Open Database"}, "values": {"is_altermagnet": false, "largest_spin_moment_within_a_sphere_μB": 2.68, "best_other_order_less_best_altermagnet_meV_per_magnetic_atom": -0.9}, "ground_state": {"method": "r²SCAN+U+rVV10", "program": "dft", "energy_above_hull_meV_per_atom": 0, "magnetic_order": "antiferromagnetic"}, "notes_on_the_results": {"notes": ["In the calculated order, spins are opposed in all of the Cr–Cr pairs at 3.15 Å. The real crystal's pattern can be another.", "It isn't an altermagnet, since a translation takes one spin's atoms to the other's, which makes the two spins' bands the same at every k-point. Of the orders that were searched, the best altermagnet lies 0.9 meV per Cr higher. That compares the best order of each sort on the structure and k-points of the search's rougher runs, and so leaves out what each gains by relaxing."]}}